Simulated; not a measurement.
{"formula": "KCuP3O9", "space_group": "P1", "property": "effective masses", "method": {"name": "r²SCAN without spin–orbit coupling or phonons, as the bare bands' conductivity masses, averaged over each edge's carriers at 300 K", "program": "The DFT code and BoltzTraP2 26.3.1"}, "notes": ["A carrier's mass is the harmonic mean over directions.", "The distance to the next band is the least at one k-point, among the states within 0.1 eV of the edge.", "A density-of-states mass is that of one band with both spins which would hold as many carriers.", "The moments are held in their order, which a real crystal may have lost at 300 K. Another order, even of nearly the same energy, can halve or double a heavy mass.", "Values are capped at 50 mₑ. A heavier mass is only rough, and the interpolation's noise can make it far too light.", "Coordinates of k are in the reciprocal axes of the conventional cell.", "The remaining notes are on the crystal's structure and ground state.", "r²SCAN can choose the wrong magnetic order, or give one to a crystal that really has none."], "caution": "Some of these results are doubtful; see the notes after them.", "structure": {"cell": {"a": 6.134, "b": 6.149, "c": 6.64, "alpha": 107.93, "beta": 108.12, "gamma": 105.79}, "sites": [["K", "1a", 0, 0, 0], ["Cu", "1a", 0.4978, 0.5147, 0.5085], ["P", "1a", 0.393, 0.9966, 0.5439], ["P", "1a", 0.5216, 0.4161, 0.9867], ["P", "1a", 0.9681, 0.5398, 0.3988], ["O", "1a", 0.1114, 0.7909, 0.3807], ["O", "1a", 0.1412, 0.4133, 0.4487], ["O", "1a", 0.3653, 0.1373, 0.7752], ["O", "1a", 0.3703, 0.447, 0.1204], ["O", "1a", 0.4451, 0.1606, 0.4244], ["O", "1a", 0.5667, 0.873, 0.6031], ["O", "1a", 0.6145, 0.5978, 0.8981], ["O", "1a", 0.7619, 0.3721, 0.1362], ["O", "1a", 0.8531, 0.606, 0.564]], "relaxed_in": "r²SCAN", "starting_structure": "a calculated one from the Open Quantum Materials Database"}, "values": {"electron_mass_mₑ": 13, "electron_masses_by_direction_mₑ": {"at 5° from [1−10]": 6.7, "at 5° from [110]": 12, "normal to the ab plane": "over 50"}, "electron_density_of_states_mass_mₑ": 10, "effective_density_of_conduction_states_at_300_K_per_cm3": 8.5e+20, "conduction_bottom_at": "Γ", "distance_to_the_next_conduction_band_of_its_spin_eV": 3.36, "distance_to_the_conduction_bottom_of_the_other_spin_eV": 3.33, "hole_mass_mₑ": 36, "hole_masses_by_direction_mₑ": {"at 20° from c": 22, "at 17° from [1−11]": 40, "at 23° from [110]": "over 50"}, "hole_density_of_states_mass_mₑ": 11, "effective_density_of_valence_states_at_300_K_per_cm3": 9.6e+20, "valence_top_at": "zone-boundary point k = (−0.5, 0.5, 0.5)", "distance_to_the_next_valence_band_of_its_spin_eV": 0.94, "distance_to_the_valence_top_of_the_other_spin_eV": 0.69}, "ground_state": {"method": "r²SCAN", "program": "dft", "energy_above_hull_meV_per_atom": 0, "magnetic_order": "ferromagnetic", "kind_of_order_is_decided_in_this_method": false}, "notes_on_the_results": {"notes": ["Electrons, whose edge lies at Γ: 6.68 mₑ at 5° from [1−10], 12.5 at 5° from [110] and 840 normal to the ab plane, with a harmonic mean of 13.0. Their density-of-states mass, that of one band with both spins which would hold as many carriers as all their valleys do, is 10.5 mₑ. At the edge's own wavevector, the next band of its spin lies 3.36 eV higher. Among the states within 0.1 eV of the edge, that vertical distance is no smaller. The other spin's edge lies about 3.33 eV higher.", "Holes, whose edge lies at the zone-boundary point k = (−0.5, 0.5, 0.5): 21.8 mₑ at 20° from c, 40.2 at 17° from [1−11] and 87 at 23° from [110], with a harmonic mean of 36.4. Their density-of-states mass, that of one band with both spins which would hold as many carriers as all their valleys do, is 11.4 mₑ. At the edge's own wavevector, the next band of its spin lies 1.17 eV lower. Among the states within 0.1 eV of the edge, that vertical distance falls to about 0.94 eV. The other spin's edge lies about 0.69 eV lower.", "The gap of these bands, 1.19 eV, is well under HSE06's, 4.31, but HSE06 can overstate the gaps of such compounds, so either may be the nearer.", "The remaining notes are on the crystal's structure and ground state.", "The crystal's relaxation began in space group R3 with 14 atoms in the primitive cell, and didn't keep that symmetry.", "The magnetic order is undecided, since the lowest states are too close to rank with confidence.", "Without a U, the gap in r²SCAN of a compound with moments on an open d shell can be several times too narrow."], "on_the_method": {"known_error": "We have no test on magnets or on bands as narrow as its electrons' and holes', whose masses depend strongly on the functional, and whose real carriers often hop as small polarons."}}, "run_times": {"this_property": ["r²SCAN single point with band energies, 4 runs (14 atoms, 210 k-points, spin-polarised): from 38 s (bands at 320 k-points) to 77 s (bands at 148 k-points) on 16 vCPUs, summing to 3.5 min.", "BoltzTraP2, band interpolation and Boltzmann transport (14 atoms, 2 bands, 416 irreducible k-points): 4 s on 4 vCPUs (AMD EPYC).", "Together these used 57 vCPU-minutes."]}}